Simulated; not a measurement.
{"formula": "Cs2ScGaS4", "space_group": "Fddd", "property": "effective masses", "method": {"name": "r²SCAN+rVV10 without spin–orbit coupling or phonons, as the bare bands' conductivity masses, averaged over each edge's carriers at 300 K", "program": "The DFT code and BoltzTraP2 26.3.1", "known_error": "In our tests against HSE06 with spin–orbit coupling, r²SCAN's mean masses were 8% off for the electrons of 12 semiconductors and 13% off for the holes of nine, which were mostly too light."}, "notes": ["A carrier's mass is the harmonic mean over directions.", "The distance to the next band is the least at one k-point, among the states within 0.1 eV of the edge.", "The remaining notes are on the crystal's structure and ground state.", "The gap in r²SCAN+rVV10 is typically 20 to 30% too narrow, by our tests."], "structure": {"origin_choice": 2, "cell": {"a": 5.927, "b": 13.844, "c": 24.885}, "sites": [["Cs", "16g", 0.125, 0.125, 0.3018], ["Sc", "8a", 0.125, 0.125, 0.125], ["Ga", "8b", 0.125, 0.125, 0.625], ["S", "32h", 0.1087, 0.2802, 0.8237]], "relaxed_in": "r²SCAN+rVV10", "starting_structure": "a calculated one from the Alexandria database"}, "values": {"electron_mass_mₑ": 0.61, "electron_masses_by_direction_mₑ": {"along a": 0.39, "along b": 0.75, "along c": 1.0}, "electron_density_of_states_mass_mₑ": 0.61, "effective_density_of_conduction_states_at_300_K_per_cm3": 1.2e+19, "conduction_bottom_at": "Γ", "distance_to_the_next_conduction_band_eV": 0.15, "hole_mass_mₑ": 2.0, "hole_masses_by_direction_mₑ": {"along a": 1.1, "along b": 1.9, "along c": 25}, "hole_density_of_states_mass_mₑ": 2.8, "effective_density_of_valence_states_at_300_K_per_cm3": 1.1e+20, "valence_top_at": "Γ", "distance_to_the_next_valence_band_eV": 0.0}, "ground_state": {"method": "r²SCAN+rVV10", "program": "dft", "energy_above_hull_meV_per_atom": 86, "magnetic_order": "none"}, "run_times": {"this_property": ["r²SCAN+rVV10 single point with band energies, 5 runs (16 atoms, 20 k-points): from 13 s (bands at 37 k-points) to 42 s (bands at 320 k-points) on 16 vCPUs (Intel Xeon), summing to 2.3 min.", "BoltzTraP2, band interpolation and Boltzmann transport (16 atoms, 10 bands, 185 irreducible k-points): 4 s on 4 vCPUs (Intel Xeon).", "Together these used 37 vCPU-minutes."]}}